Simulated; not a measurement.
{"formula": "NbC", "space_group": "Fm-3m", "property": "sound speeds, the Debye temperature, and rough estimates of the thermal conductivity", "method": {"name": "Christoffel's equation for sound, starting from the crystal as relaxed in revPBE", "program": "dft", "run_in": "revPBE", "by_quantity": ["Debye temperature, longitudinal speed of sound, transverse speed of sound: revPBE, from the elastic constants"], "in_general": "The elastic constants, from strained cells in the ground state's own method, give the speeds and the Debye temperature. Cahill's model gives the conductivity of a glass, and Slack's formula a rough one for the crystal, with no scattering calculated and the anharmonicity guessed from Poisson's ratio. In our test on 51 measured crystals, with r²SCAN's elastic constants, Slack's was typically off by a factor of 2.6, either way. The ground state's own program gives the stresses. Our own scripts fit the elastic constants to them, and apply the published formulas."}, "structure": {"cell": {"a": 4.499}, "sites": [["Nb", "4a", 0, 0, 0], ["C", "4b", 0.5, 0.5, 0.5]], "relaxed_in": "revPBE", "starting_structure": "a measured one from the Crystallography Open Database"}, "values": {"longitudinal_sound_speed_of_a_polycrystal_in_km/s": 8.56, "shear_sound_speed_of_a_polycrystal_in_km/s": 5.12, "Debye_mean_of_the_sound_speeds_in_km/s": 5.64, "highest_sound_speed_in_any_direction_in_km/s": 9.16, "lowest_sound_speed_in_any_direction_in_km/s": 4.68, "acoustic_impedance_of_a_polycrystal_in_MRayl": 65.5, "Debye_temperature_from_the_elastic_constants_in_K": 746, "least_lattice_thermal_conductivity_at_300_K_by_Cahill's_model_in_W/(m_K)": 1.49, "lattice_thermal_conductivity_at_300_K_by_Slack's_formula_in_W/(m_K)": null}, "notes_on_the_results": {"notes": ["Sound, from the elastic constants by the DFT code's revPBE: in a polycrystal 8.56 km/s lengthwise and 5.12 in shear, from a bulk modulus of 294 GPa, a shear modulus of 200 GPa and a density of 7.65 g/cm³. Its acoustic impedance is 65.5 MRayl.", "The three waves' speeds in km/s are 9.16, 4.68 and 4.68 along a. Over all directions they range from 4.68 to 9.16.", "Debye temperature: 746 K, from a mean speed of 5.64 km/s, which is over the single crystal's directions and weights the slowest waves most.", "Cahill's model gives 1.49 W/(m K) at 300 K for the conductivity that its lattice would have as a glass, which is roughly the least that it could have.", "In revPBE it is a metal, whose electrons carry and scatter heat, so Slack's estimate is left out."]}, "run_times": {"this_calculation": ["revPBE relaxation in a fixed cell for the elastic constants, 2 runs (2 atoms, 26×26×26 k-mesh, 1 step): 2 to 3 s each on 16 vCPUs (AMD EPYC)."]}}